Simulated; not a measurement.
{"formula": "NiGeIrO6", "space_group": "P-31c", "property": "band gap", "method": {"name": "HSE06, without phonons or spin–orbit coupling", "program": "dft", "known_error": "In our tests on 44 magnetic insulators of 3d metals, HSE06 missed the measured gap, mostly an edge of absorption, by 0.7 eV on average, and was usually too wide."}, "notes": ["Whether the gap is direct is judged in the zone of the magnetic cell, which is twice as large as the crystal's primitive cell and folds its bands.", "Spin–orbit coupling, which is left out, may change this gap.", "An atomic sphere holds only a third to three quarters of a 4d or 5d ion's spin.", "The remaining notes are on the crystal's structure and ground state.", "The magnetic orders were compared without spin–orbit coupling, which is strong on Ir, and can change which is lowest.", "r²SCAN+U can choose the wrong magnetic order, or give one to a crystal that really has none."], "caution": "Some of these results are doubtful; see the notes after them.", "structure": {"cell": {"a": 4.97, "c": 8.664}, "sites": [["Ni", "2b", 0, 0, 0], ["Ge", "2c", "1/3", "2/3", 0.25], ["Ir", "2d", "2/3", "1/3", 0.25], ["O", "12i", 0.0059, 0.3547, 0.1323]], "relaxed_in": "r²SCAN+U (U = 2.4 eV on Ni)", "starting_structure": "a calculated one from the Alexandria database"}, "values": {"band_gap_eV": 1.4, "gap_type": "indirect", "least_direct_gap_eV": 1.47, "band_gap_with_spin_orbit_eV": null, "sizes_of_the_largest_moments_within_atomic_spheres_μB": {"Ni": 1.72, "Ir": 1.11, "O": 0.17}}, "ground_state": {"method": "r²SCAN+U", "program": "dft", "energy_above_hull_meV_per_atom": 89, "band_gap_eV": 0.33, "band_gap_with_spin_orbit_eV": 0.27, "magnetic_order": "antiferromagnetic"}, "notes_on_the_results": {"notes": ["HSE06 can hold up moments and open a false gap in a compound of a 4d or 5d metal that is really a metal, as many ruthenates and molybdates are.", "HSE06 with spin–orbit coupling isn't set up here for magnets. The change that the coupling makes in r²SCAN+U would leave a gap of 1.34 eV, but what it does to this partly filled shell there needn't hold in HSE06.", "The remaining notes are on the crystal's structure and ground state.", "The ground state's band edges weren't searched for again with spin–orbit coupling, so its gap with that may be too wide."]}, "run_times": {"this_property": ["HSE06 single point with band energies (36 atoms, 24 k-points, bands at 6 k-points, spin-polarised): 2.0 min on 16 vCPUs (AMD EPYC)."]}}